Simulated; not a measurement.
{"formula": "CaRuPd2Ga4", "space_group": "R-3m", "property": "plasma frequency and Fermi velocity", "method": {"name": "r²SCAN", "program": "The DFT code and BoltzTraP2 26.3.1", "known_error": "In our tests on 28 metals, its plasma frequencies missed the measured ones by 13% in the median and were mostly too high, most of all in the magnets Fe and FeSn, at 1.7 and 2.6 times the measured."}, "notes": ["BoltzTraP2 interpolated the bands from 438 irreducible k-points. The sums over the Fermi surface are at 300 K, without spin–orbit coupling. The plasma frequency is Drude's, unscreened. All electrons are taken to have one mean free path λ, which isn't calculated. Correlations that make electrons heavier are left out."], "structure": {"cell": {"a": 4.216, "c": 27.046}, "sites": [["Ca", "3a", 0, 0, 0], ["Ru", "3b", 0, 0, 0.5], ["Pd", "6c", 0, 0, 0.2344], ["Ga", "6c", 0, 0, 0.1348], ["Ga", "6c", 0, 0, 0.4037]], "relaxed_in": "r²SCAN", "starting_structure": "a calculated one from the Alexandria database"}, "values": {"plasma_frequency_eV": 4.16, "rms_fermi_velocity_1e5_m_per_s": 6.27, "resistivity_times_mean_free_path_1e-16_ohm_m2": 19.1, "lowest_plasma_frequency_eV": 2.08, "highest_plasma_frequency_eV": 4.87, "resistivity_times_mean_free_path_along_best_axis_1e-16_ohm_m2": 14.3, "resistivity_times_mean_free_path_along_worst_axis_1e-16_ohm_m2": 56.3}, "ground_state": {"method": "r²SCAN", "program": "dft", "energy_above_hull_meV_per_atom": 96, "magnetic_order": "none"}, "notes_on_the_results": {"notes": ["The plasma frequency is 4.87 eV in the ab plane and 2.08 along c, with a root mean square of 4.16. On their own k-mesh, these sums have 0.29 states per eV and atom at the Fermi level.", "The resistivity times λ is 14.3 × 10⁻¹⁶ Ω m² in the ab plane and 56.3 along c, with a harmonic mean of 19.1."]}, "run_times": {"this_property": ["r²SCAN single point with band energies (8 atoms, 392 k-points, bands at 66 k-points): 18 s on 4 vCPUs (Intel Xeon).", "r²SCAN single point with band energies, 4 runs (8 atoms, 392 k-points): from 10 s (bands at 169 k-points) to 19 s (bands at 320 k-points) on 16 vCPUs (AMD EPYC), summing to 59 s.", "BoltzTraP2, band interpolation and Boltzmann transport, 3 runs (8 atoms, 4 bands): from 4 s (66 irreducible k-points) to 6 s (438 irreducible k-points) on 4 vCPUs (AMD EPYC), summing to 14 s.", "Together these used 18 vCPU-minutes."]}}